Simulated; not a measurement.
{"formula": "C8H12N2NiO4S2", "space_group": "P2_1", "property": "band gap", "method": {"name": "HSE06, without phonons or spin–orbit coupling", "program": "dft", "known_error": "In our tests on 44 magnetic insulators of 3d metals, HSE06 missed the measured gap, mostly an edge of absorption, by 0.7 eV on average, and was usually too wide."}, "notes": ["The least direct gap is taken within one spin.", "Excitations within a partly filled d shell can absorb light far below this gap.", "Coordinates of k are in the reciprocal axes of the conventional cell.", "The remaining notes are on the crystal's structure and ground state.", "r²SCAN+rVV10 can choose the wrong magnetic order, or give one to a crystal that really has none."], "caution": "The crystal's structure or ground state is in some doubt; see the notes after the results.", "structure": {"cell": {"a": 5.864, "b": 9.956, "c": 9.74, "beta": 88.83}, "sites": [["N", "2a", 0.0302, 0, 0.1229], ["N", "2a", 0.2623, 0.0797, 0.7302], ["H", "2a", 0.1428, 0.2228, 0.3114], ["H", "2a", 0.0778, 0.4213, 0.8925], ["H", "2a", 0.1344, 0.27, 0.6752], ["H", "2a", 0.1553, 0.0394, 0.6603], ["H", "2a", 0.1311, 0.6981, 0.6133], ["H", "2a", 0.2053, 0.5725, 0.3912], ["H", "2a", 0.237, 0.8489, 0.2062], ["H", "2a", 0.2761, 0.5942, 0.8146], ["H", "2a", 0.362, 0.2702, 0.7938], ["H", "2a", 0.3637, 0.0119, 0.1972], ["H", "2a", 0.4185, 0.5072, 0.5005], ["H", "2a", 0.4576, 0.906, 0.7061], ["Ni", "2a", 0.1434, 0.038, 0.9271], ["C", "2a", 0.0012, 0.6532, 0.6802], ["C", "2a", 0.0703, 0.7404, 0.9161], ["C", "2a", 0.0948, 0.6182, 0.8223], ["C", "2a", 0.2062, 0.9562, 0.2172], ["C", "2a", 0.2936, 0.2219, 0.7028], ["C", "2a", 0.3863, 0.5322, 0.1481], ["C", "2a", 0.3874, 0.5688, 0.4103], ["C", "2a", 0.4856, 0.014, 0.7165], ["O", "2a", 0.064, 0.2339, 0.981], ["O", "2a", 0.1861, 0.8401, 0.8787], ["O", "2a", 0.1743, 0.5209, 0.1575], ["O", "2a", 0.4951, 0.0524, 0.9594], ["S", "2a", 0.0985, 0.9958, 0.3896], ["S", "2a", 0.4989, 0.7367, 0.4412]], "relaxed_in": "r²SCAN+rVV10", "starting_structure": "a measured one from the Crystallography Open Database"}, "values": {"band_gap_eV": 5.01, "gap_type": "between opposite spins", "valence_top_at": "zone-boundary point k = (0, 0, 0.5)", "conduction_bottom_at": "Γ", "least_direct_gap_eV": 5.11, "least_direct_gap_at": "zone-boundary point k = (0, 0, 0.5)"}, "ground_state": {"method": "r²SCAN+rVV10", "program": "dft", "energy_above_hull_meV_per_atom": 196, "band_gap_eV": 2.97, "magnetic_order": "ferromagnetic", "kind_of_order_is_decided_in_this_method": false}, "notes_on_the_results": {"notes": ["The valence top is in the majority spin, and the conduction bottom in the other.", "The remaining notes are on the crystal's structure and ground state.", "Its volume ends 6% smaller than in the measured structure from which it began. The calculation leaves out thermal and zero-point expansion.", "The magnetic order is undecided, since the lowest states are too close to rank with confidence.", "The gap depends on the order: in r²SCAN+rVV10 and on the same k-points, another state, with opposed spins and no net moment, has a gap that is 0.07 eV wider."]}, "run_times": {"this_property": ["HSE06 single point with band energies (58 atoms, 16 k-points, bands at 4 k-points, spin-polarised): 89 s on 32 vCPUs (AMD EPYC)."]}}